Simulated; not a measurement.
{"formula": "LuCoC2", "space_group": "Amm2", "property": "surface energy and work function", "of": {"face": "(0 1 1)", "terminations": ["half a plane of Lu, with C at 0.54 Å beneath it as cut", "half a plane of Lu, with Co at 1.36 Å beneath it as cut"]}, "method": {"name": "r²SCAN on a slab", "program": "dft", "known_error": "In our r²SCAN tests, work functions were 0.2 eV too low on average and up to 0.7 (37 faces of 16 crystals), and five elements' mean surface energies within 21% of measurement; compounds' are untested."}, "notes": ["The slab has no spin, so any moment that Co would take up at the face is left out.", "The surface stress is rough: in our test on one face of a metal, it went from 0.8 to 1.9 N/m with the mesh and the thickness.", "The cut leaves half of one plane on each side, and a face that ends in a whole plane can have very different values.", "The cut breaks 31.5 Lu–C (2.57 to 2.59 Å), 23.6 Lu–Co (2.84 to 2.89 Å) and 7.9 Co–C (1.90 Å) bonds per nm², for the two new faces together.", "The slab's two sides differ, so its energy and stress are their means, and any pair of numbers is in the order of the terminations.", "The slab is bare and stoichiometric. A learned potential (PET-OMat) chose its cut and starting positions, from which r²SCAN relaxed it, with its middle held. A reconstruction may have been missed, and no other thickness was tried."], "caution": "The crystal's structure or ground state is in some doubt; see the notes after the results.", "structure": {"cell": {"a": 3.435, "b": 4.442, "c": 5.911}, "sites": [["Lu", "2a", 0, 0, 0], ["Co", "2b", 0.5, 0, 0.3833], ["C", "4e", 0.5, 0.1549, 0.6928]], "relaxed_in": "r²SCAN", "starting_structure": "a calculated one from the Materials Project", "slab": {"atoms": 32, "thickness_A": 14.2, "surface_cell": {"a": 3.7, "b": 6.87, "gamma": 90.0}}}, "values": {"mean_surface_energy_J_per_m2": 2.73, "work_function_eV": [2.73, 2.78], "mean_tensile_surface_stress_averaged_over_directions_N_per_m": -0.7, "outer_atoms_move_out_from_slab_middle_A": [{"Lu": -0.19}, {"Lu": -0.11}]}, "ground_state": {"method": "r²SCAN", "program": "dft", "energy_above_hull_meV_per_atom": 0, "magnetic_order": "none"}, "notes_on_the_results": {"notes": ["Another cut of this face gives 2.54 J/m², as the mean of its two sides.", "The remaining notes are on the crystal's structure and ground state.", "Learned potentials relaxed some other structures of this formula and put them higher, and DFT didn't calculate them, so one may still be lower."]}, "run_times": {"this_property": ["The learned potential PET-OMat, first guess at the structure, which DFT may not use (4 atoms): 8 s on 4 vCPUs (Intel Xeon).", "The learned potential PET-OMat, screening and relaxations of candidate slabs, 3 runs (at most 112 atoms): from 40 s (1 face) to 3.6 min (12 faces) on 16 vCPUs, summing to 5.0 min.", "r²SCAN relaxation in a fixed cell, 4 runs (cell with vacuum): from 31 s (16 atoms, 110 k-points, 6 steps) to 68 s (32 atoms, 60 k-points, 6 steps) on 16 vCPUs (AMD EPYC), summing to 3.6 min.", "r²SCAN single point, 6 runs: from 15 s (8 atoms, 2,470 k-points) to 72 s (24 atoms, 165 k-points, cell with vacuum) on 16 vCPUs (AMD EPYC), summing to 4.5 min.", "r²SCAN single point, 2 runs (4 atoms): 60 s (4,560 k-points) and 97 s (4,455 k-points) on 4 vCPUs (Intel Xeon).", "Together these used 3.7 vCPU-hours.", "These runs were for 4 cuts of its faces together."]}}